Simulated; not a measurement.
{"formula": "Ca2AuAs", "space_group": "Fm-3m", "property": "Mössbauer parameters", "of": {"nucleus": "197Au"}, "method": {"name": "r²SCAN", "program": "dft", "known_error": "In our tests on ten salts, and no alloy, its splittings missed the measured ones by 0.4 mm/s on average, and by as much where they were small."}, "notes": ["The parameters are for atoms at rest. They are calculated with harder PAW data than usual. Velocities are for the γ ray of 77.3 keV.", "The line was fitted to shifts from −1.47 to +2.45 mm/s, so one outside that range may be further off.", "The values leave out spin–orbit coupling.", "The remaining notes are on the crystal's structure and ground state.", "The ground state's two gaps alone don't show whether spin–orbit coupling has inverted the bands.", "With spin–orbit coupling a gap in r²SCAN is usually too narrow, unless the bands are inverted, so it needn't be nearer the real one than the gap without."], "caution": "The crystal's structure or ground state is in some doubt; see the notes after the results.", "values": {"sites": {"Au": {"isomer_shift_mm_per_s": null, "quadrupole_splitting_mm_per_s": 0}}}, "structure": {"cell": {"a": 7.224}, "sites": [["Ca", "8c", 0.25, 0.25, 0.25], ["Au", "4a", 0, 0, 0], ["As", "4b", 0.5, 0.5, 0.5]], "relaxed_in": "r²SCAN", "starting_structure": "a calculated one from the Open Quantum Materials Database"}, "ground_state": {"method": "r²SCAN", "program": "dft", "energy_above_hull_meV_per_atom": 57, "magnetic_order": "none"}, "notes_on_the_results": {"notes": ["At Au the isomer shift comes out as +8.40 mm/s.", "By Löwdin's projections, Au's d orbitals hold 9.74 electrons. These counts move charge from anions to cations, so they compare only between sites with like neighbours, and to about 0.03 electron.", "The isomer shift is against a source in Pt, from the density at the nucleus by a straight line that is fitted to the measured shifts of 12 sites. It misses those by nearly a fifth of their range, so the shift isn't given as a value.", "The remaining notes are on the crystal's structure and ground state.", "In r²SCAN, a gap as narrow as this crystal's is often half the real one, or less."]}, "run_times": {"this_property": ["r²SCAN single point with electric field gradients (4 atoms, 432 k-points, 800 eV cutoff): 6 s on 4 vCPUs (AMD EPYC).", "r²SCAN single point (4 atoms, 432 k-points): 4 s on 4 vCPUs (AMD EPYC).", "Together these used 40 vCPU-seconds."]}}